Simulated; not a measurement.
{"formula": "GaPSe4", "space_group": "C222_1", "property": "electric field gradients and quadrupole couplings", "method": {"name": "r²SCAN+rVV10", "program": "dft", "known_error": "In our tests on 74 crystals, 83 quadrupole couplings of various elements lay typically 10% from the measured ones, and within 25% four times in five, though small ones can be far off."}, "notes": ["The gradients are for atoms at rest. Vzz is the tensor's principal value of largest size. A coupling is the size of eQVzz/h, for the isotope's tabulated quadrupole moment Q (Stone, IAEA, INDC(NDS)-0833, 2021). A site's number counts its element's sites in the structure's order.", "The remaining notes are on the crystal's structure and ground state.", "The gap in r²SCAN+rVV10 is typically 20 to 30% too narrow, by our tests."], "caution": "Some of these results are doubtful; see the notes after them.", "structure": {"cell": {"a": 8.582, "b": 8.663, "c": 8.247}, "sites": [["Ga", "4a", 0.1717, 0, 0], ["P", "4b", 0, 0.3379, 0.25], ["Se", "8c", 0.0226, 0.2102, 0.4797], ["Se", "8c", 0.2119, 0.4882, 0.2358]], "relaxed_in": "r²SCAN+rVV10", "starting_structure": "a calculated one from the Alexandria database"}, "values": {"sites": {"Ga": {"Vzz_1e21_V_per_m2": -4.32, "asymmetry": 0.47, "Vzz_axis": "along c", "isotope": "69Ga", "quadrupole_coupling_size_MHz": 17.9, "highest_NQR_line_MHz": 9.25}, "P": {"Vzz_1e21_V_per_m2": -0.58, "asymmetry": 0.53}, "Se1": {"Vzz_1e21_V_per_m2": 43.1, "asymmetry": 0.76}, "Se2": {"Vzz_1e21_V_per_m2": -42.4, "asymmetry": 0.94}}}, "ground_state": {"method": "r²SCAN+rVV10", "program": "dft", "energy_above_hull_meV_per_atom": 51, "magnetic_order": "none"}, "notes_on_the_results": {"notes": ["By Löwdin's projections, Ga's p orbital along the axis of Vzz holds 0.61 electrons, and the two across it 0.57 each on average. These counts move charge from anions to cations, so they compare only between sites with like neighbours, and to about 0.03 electron. In our tests an imbalance of under 0.2 electron followed the gradient poorly.", "Where the asymmetry is near 1, Vzz's sign and axis say little.", "The remaining notes are on the crystal's structure and ground state.", "The crystal lies 51 meV per atom above another structure of this formula, one built by analogy with a form of GaPS₄, in space group P2_1/c."]}, "run_times": {"this_property": ["r²SCAN+rVV10 single point with electric field gradients (12 atoms, 144 k-points): 55 s on 4 vCPUs (Intel Xeon).", "r²SCAN+rVV10 single point (12 atoms, 144 k-points): 84 s on 4 vCPUs (Intel Xeon).", "Together these used 9.3 vCPU-minutes."]}}